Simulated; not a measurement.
{"formula": "HfSnO4", "space_group": "I4_1/a", "property": "orbital make-up of the electronic states", "method": {"name": "r²SCAN, with Löwdin's projections of the states", "program": "our DFT code", "known_error": "In our tests on 61 crystals, our DFT code and VASP agreed within 0.05 eV on a centre and 1 point on a share nine times in ten, but another choice of orbitals often changes a share by 10 to 60% of itself, and typically moves a centre by 0.1 eV, or by 0.3 for an early metal's d and 0.7 for a metal's p."}, "notes": ["Our DFT code projects the states on free atoms' orbitals, made orthogonal by Löwdin's method, and our own script averages over energy, so counts and shares are approximate.", "A shell's centre is the mean energy of the middle 80% of its filled states, over all its element's atoms, and its marks are the means around their 10% and 90% points. Its count includes its share of the bonds, so a formally empty shell has one too.", "What a shell has below the lowest energy that is counted, as in the 2s bands of N, O and F, is left out, so its count can be short.", "Energies are from the valence-band top, and states are counted down to −12 eV, or −17 for Sn 5s. A shell may have gaps between its marks, so its centre is a mean and needn't be a level. Weight in a distant band can pull a mark far out, and the centre too.", "The shares of the highest filled and the lowest empty state are means over any states that are degenerate with them. Those within 0.3 eV can differ, since a flatter band nearby can outweigh that state.", "The rest of the states lies in shells that aren't named, such as most elements' outer s, or in no orbital, as between the atoms. At the lowest empty state it is so large that the named shells are a poor description. Most metals' empty p shells aren't projected on, so their neighbours' counts and shares take in part of that weight.", "These states are calculated without spin–orbit coupling, which would split Hf 5d and Sn 5p.", "The remaining notes are on the crystal's structure and ground state.", "The gap in r²SCAN is typically 20 to 30% too narrow, by our tests."], "values": {"filled_shells": {"Hf 5d": {"electrons_per_atom": 1.6, "centre_eV": -3.03, "lower_mark_eV": -5.2, "upper_mark_eV": -1.0}, "Sn 5s": {"electrons_per_atom": 0.6, "centre_eV": -6.0, "lower_mark_eV": -6.6, "upper_mark_eV": -3.4}, "Sn 5p": {"electrons_per_atom": 0.9, "centre_eV": -3.61, "lower_mark_eV": -4.8, "upper_mark_eV": -1.5}, "O 2p": {"electrons_per_atom": 5.0, "centre_eV": -2.16, "lower_mark_eV": -4.8, "upper_mark_eV": -0.4}}, "shares_within_0.3_eV_of_the_valence_band_top_percent": {"O 2p": 97, "Hf 5d": 1, "the rest": 2}, "shares_within_0.3_eV_of_the_conduction_band_bottom_percent": {"Sn 5s": 39, "O 2p": 21, "Hf 5d": 2, "Sn 5p": 1, "the rest": 37}, "shares_of_the_highest_filled_state_percent": {"O 2p": 98, "the rest": 1}, "shares_of_the_lowest_empty_state_percent": {"Sn 5s": 39, "O 2p": 17, "Hf 5d": 1, "the rest": 42}}, "structure": {"origin_choice": 2, "cell": {"a": 5.071, "c": 10.563}, "sites": [["Hf", "4a", 0, 0.25, 0.125], ["Sn", "4b", 0, 0.25, 0.625], ["O", "16f", 0.2072, 0.02, 0.2832]], "relaxed_in": "r²SCAN", "starting_structure": "a calculated one from the Open Quantum Materials Database"}, "ground_state": {"method": "r²SCAN", "program": "our DFT code", "energy_above_hull_meV_per_atom": 88, "magnetic_order": "none"}, "notes_on_the_results": {"notes": ["The remaining notes are on the crystal's structure and ground state.", "Another structure of this formula, one from Alexandria in space group I4_1md, lies 38 meV per atom below the crystal."]}, "run_times": {"this_property": ["Our DFT code, r²SCAN single point with density of states (12 atoms, 6×6×6 k-mesh, 12×12×12 k-mesh for the density of states): 10 s on 16 vCPUs (AMD EPYC)."]}}